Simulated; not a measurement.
{"formula": "Ca2MgIn", "space_group": "Fm-3m", "property": "orbital make-up of the electronic states", "method": {"name": "r²SCAN, with Löwdin's projections of the states", "program": "our DFT code", "known_error": "In our tests on 61 crystals, our DFT code and VASP agreed within 0.05 eV on a centre and 1 point on a share nine times in ten, but another choice of orbitals often changes a share by 10 to 60% of itself, and typically moves a centre by 0.1 eV, or by 0.3 for an early metal's d and 0.7 for a metal's p."}, "notes": ["Our DFT code projects the states on free atoms' orbitals, made orthogonal by Löwdin's method, and our own script averages over energy, so counts and shares are approximate.", "A shell's centre is the mean energy of the middle 80% of its filled states, over all its element's atoms, and its marks are the means around their 10% and 90% points. Its count includes its share of the bonds, so a formally empty shell has one too.", "Energies are from the Fermi level, and states are counted down to −17 eV. A shell may have gaps between its marks, so its centre is a mean and needn't be a level. Weight in a distant band can pull a mark far out, and the centre too.", "Densities of states are of both spins, and are converged to about 5%, except beside narrow peaks and in dips. Those at the Fermi level are averaged over about 0.1 eV, so beside a steep edge they take in its tail.", "The rest of the states lies in shells that aren't named, such as most elements' outer s, or in no orbital, as between the atoms. Most metals' empty p shells aren't projected on, so their neighbours' counts and shares take in part of that weight.", "The empty d shell of Ca is projected on for the shares, and not for the counts.", "The d shell of Ca is wide enough to take in part of the neighbours' states, so its weight at the Fermi level can be too high.", "These states are calculated without spin–orbit coupling, which would split In 5p."], "values": {"filled_shells": {"In 5s": {"electrons_per_atom": 1.6, "centre_eV": -5.28, "lower_mark_eV": -6.1, "upper_mark_eV": -2.8}, "In 5p": {"electrons_per_atom": 3.7, "centre_eV": -1.34, "lower_mark_eV": -3.2, "upper_mark_eV": -0.4}}, "states_at_the_fermi_level_per_eV_per_atom": 0.46, "mean_states_per_eV_per_atom_in_ranges_from_the_fermi_level": {"−1.5 to 0 eV": 0.64, "−0.3 to 0 eV": 0.37, "0 to 0.3 eV": 0.53, "0 to 1.5 eV": 0.52}, "shares_at_the_fermi_level_percent": {"Ca 3d": 47, "In 5p": 29, "In 5s": 1, "the rest": 23}, "states_at_the_fermi_level_per_eV_per_atom_of_its_element": {"Ca 3d": 0.44, "In 5s": 0.011, "In 5p": 0.54}}, "structure": {"cell": {"a": 7.743}, "sites": [["Ca", "8c", 0.25, 0.25, 0.25], ["Mg", "4a", 0, 0, 0], ["In", "4b", 0.5, 0.5, 0.5]], "relaxed_in": "r²SCAN", "starting_structure": "a calculated one from the Materials Project"}, "ground_state": {"method": "r²SCAN", "program": "our DFT code", "energy_above_hull_meV_per_atom": 4, "magnetic_order": "none"}, "notes_on_the_results": {"notes": ["Within 1.5 eV of the Fermi level the density of states, per eV and atom and averaged over about 0.1 eV, is highest (1.04) at −0.90 eV. It stays above half of that from −1.28 to −0.33 eV. Within 1.5 eV of the Fermi level it is lowest (0.20) at +0.45 eV."]}, "run_times": {"this_property": ["Our DFT code, r²SCAN single point with density of states, 2 runs (4 atoms, 8×8×8 k-mesh, 15×15×15 k-mesh for the density of states): 9 to 12 s each on 4 vCPUs (AMD EPYC).", "Of these, the runs added for the analysis of the shells (methods run: r²SCAN) used 48 vCPU-seconds.", "Of these, the runs added for the analysis of the Fermi level (methods run: r²SCAN) used 36 vCPU-seconds.", "A calculation may also rest on runs that weren't added for it."]}}